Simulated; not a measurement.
{"formula": "LaAu6In", "space_group": "Pmm2", "property": "orbital make-up of the electronic states", "method": {"name": "r²SCAN, with Löwdin's projections of the states", "program": "our DFT code", "known_error": "In our tests on 61 crystals, our DFT code and VASP agreed within 0.05 eV on a centre and 1 point on a share nine times in ten, but another choice of orbitals often changes a share by 10 to 60% of itself, and typically moves a centre by 0.1 eV, or by 0.3 for an early metal's d and 0.7 for a metal's p."}, "notes": ["Our DFT code projects the states on free atoms' orbitals, made orthogonal by Löwdin's method, and our own script averages over energy, so counts and shares are approximate.", "A shell's centre is the mean energy of the middle 80% of its filled states, over all its element's atoms, and its marks are the means around their 10% and 90% points. Its count includes its share of the bonds, so a formally empty shell has one too.", "Energies are from the Fermi level, and states are counted down to −12 eV, or −17 for La 5d, In 5s and In 5p. A shell may have gaps between its marks, so its centre is a mean and needn't be a level. Weight in a distant band can pull a mark far out, and the centre too.", "Densities of states are of both spins, and are converged to about 5%, except beside narrow peaks and in dips. Those at the Fermi level are averaged over about 0.1 eV, so beside a steep edge they take in its tail.", "The rest of the states lies in shells that aren't named, such as most elements' outer s, or in no orbital, as between the atoms. Most metals' empty p shells aren't projected on, so their neighbours' counts and shares take in part of that weight.", "The d shell of La is wide enough to take in part of the neighbours' states, so its weight in the filled states and at the Fermi level can be too high.", "The f shell of La is empty in the free atom, so its count is mixed in from other states, and its weight in the filled states and at the Fermi level depends much on the projection.", "These states are calculated without spin–orbit coupling, which would split Au 5d and In 5p."], "structure": {"cell": {"a": 4.366, "b": 6.654, "c": 5.777}, "sites": [["La", "1a", 0, 0, 0], ["Au", "1b", 0, 0.5, 0.0253], ["Au", "1c", 0.5, 0, 0.5718], ["Au", "2g", 0, 0.273, 0.5354], ["Au", "2h", 0.5, 0.2846, 0.2088], ["In", "1d", 0.5, 0.5, 0.7259]], "relaxed_in": "r²SCAN", "starting_structure": "a calculated one from the Alexandria database"}, "values": {"filled_shells": {"La 5d": {"electrons_per_atom": 2.0, "centre_eV": -3.16, "lower_mark_eV": -6.3, "upper_mark_eV": -0.3}, "La 4f": {"electrons_per_atom": 0.2, "centre_eV": -2.63, "lower_mark_eV": -5.5, "upper_mark_eV": -0.2}, "Au 5d": {"electrons_per_atom": 9.7, "centre_eV": -4.6, "lower_mark_eV": -6.2, "upper_mark_eV": -3.0}, "In 5s": {"electrons_per_atom": 1.3, "centre_eV": -6.04, "lower_mark_eV": -8.8, "upper_mark_eV": -1.0}, "In 5p": {"electrons_per_atom": 2.3, "centre_eV": -3.91, "lower_mark_eV": -7.1, "upper_mark_eV": -0.6}}, "states_at_the_fermi_level_per_eV_per_atom": 0.36, "mean_states_per_eV_per_atom_in_ranges_from_the_fermi_level": {"−1.5 to 0 eV": 0.33, "−0.3 to 0 eV": 0.38, "0 to 0.3 eV": 0.38, "0 to 1.5 eV": 0.46}, "shares_at_the_fermi_level_percent": {"La 5d": 25, "Au 5d": 17, "In 5p": 14, "In 5s": 4, "La 4f": 3, "the rest": 37}, "states_at_the_fermi_level_per_eV_per_atom_of_its_element": {"La 5d": 0.72, "La 4f": 0.087, "Au 5d": 0.081, "In 5s": 0.13, "In 5p": 0.42}}, "ground_state": {"method": "r²SCAN", "program": "our DFT code", "energy_above_hull_meV_per_atom": 97, "magnetic_order": "none"}, "notes_on_the_results": {"notes": ["Within 1.5 eV of the Fermi level the density of states, per eV and atom and averaged over about 0.1 eV, is highest (0.59) at +0.90 eV. Within 1.5 eV of the Fermi level it is lowest (0.25) at −1.35 eV."]}, "run_times": {"this_property": ["Our DFT code, r²SCAN single point with density of states (8 atoms, 288 k-points, 1,800-point k-mesh for the density of states): 57 s on 16 vCPUs (AMD EPYC)."]}}